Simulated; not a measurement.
{"title": "The residual resistivity of Ni2Al3 (D513) with a long-range order of 0.50", "composition, at.%": {"Al": 60.0, "Ni": 40.0}, "the perfect crystal": "Ni2Al3 (D513), P-3m1 (164)", "series": ["The residual resistivity of Ni2Al3 (D513) as it loses its order", "The residual resistivity of aluminides with a long-range order of about 0.5"], "method": "The Kubo–Greenwood formula, summed by our own script on the levels and velocities of plane-wave PAW DFT in VASP 6.6.1, in r²SCAN, PBEsol and LDA, all on structures that PBEsol relaxed at 400 eV on 2×2×2 k-points. Each method has one self-consistent run on each cell, on 8 other inequivalent k-points, at 400 eV, with a Gaussian smearing of 0.1 eV and the PBE PAW datasets Al and Ni. These cells have no spin, since PBEsol, begun with parallel moments, had kept none over 0.15 μB by the end of its relaxation, though its iterations can lose weak ones. A periodic cell conducts perfectly by itself, so each one's conductivity, as a mean over directions, was summed with an added scattering rate η of 0.1 to 0.5 eV (a Lorentzian's half width), and fitted to 1/(ρ + aη) + cη. The result is the cells' mean ρ, and the extrapolation is our own. The atoms are at rest, so it leaves out phonons, as well as grain boundaries, surfaces, spin–orbit coupling and localisation beyond the cell.", "structures found by": "Three supercells of different shapes each had 120 Al and 80 Ni sites. In each, 24 random atoms of each element swapped places. The long-range order is 1 less the shares of each element's sites that hold the other, so that 0 is random. Each cell was shaken and relaxed on the learned potential PET-MAD, and PBEsol then relaxed its atoms and its cell. The disorder is frozen in, and wasn't annealed. We didn't calculate whether the crystal would hold so much, or would hold it in this form, so a real film may instead have other defects, clusters or a second phase.", "our tests": "We compared about 680 of our results with about 3 defects for each 100 sites, in PBEsol, with the dilute limit by another method and program, which they needn't match exactly. In hosts with ample carriers, about 530 defects with no spin gave a median of 0.99 times that limit, with four fifths between 0.78 and 1.22 times, and all between 0.3 and 2.5. Another 70 weak scatterers, whose limit is under 5 µΩ·cm, gave 0.8 to 2.3 times, and 34 that were run with spin 0.2 to 1.9. In semimetals and other hosts with few carriers, 46 gave 0.1 to 3.3 times. That leaves out the cases that we call unresolved and ten whose guests lay in another place, and no larger amount was compared. The functionals share these errors, so their spread is no bound on them.", "lab check": "This method narrowly passed its lab check on crystals. r²SCAN (or PBEsol, for three with moments) was off by a factor of 1.32 on average, where our limit for passing is 1.35, against the measured residual resistivities of 21 crystals with 2 to 26% of vacancies or solutes. It gave 0.6 to 1.3 times the measured value, but 3.5 times for one nitride whose perfect crystal is unstable. It put in the right order all ten pairs that differ only in amount, and whose measured values differ by over 20%. None had interstitials or exchanged atoms, and none was of NiAl, TiN, Ru, Mo, Rh or Ir.", "doubts": ["Some of these results are doubtful; see the notes after them."], "results": {"r²SCAN": {"the residual resistivity, in µΩ·cm": 88.1, "the same from each cell alone, µΩ·cm": [87.1, 78.6, 98.8], "the same from η of 0.2 to 0.6 eV, µΩ·cm": 91.1, "the same for the perfect crystal, which should give zero, µΩ·cm": 0.9, "states at the Fermi level, per eV and atom": 0.35, "the perfect crystal's states there": 0.25, "energy over the perfect crystal, eV per atom": 0.238}, "PBEsol": {"the residual resistivity, in µΩ·cm": 81.7, "the same from each cell alone, µΩ·cm": [80.6, 73.3, 91.2], "the same from η of 0.2 to 0.6 eV, µΩ·cm": 84.5, "the same for the perfect crystal, which should give zero, µΩ·cm": 1.0, "states at the Fermi level, per eV and atom": 0.37, "the perfect crystal's states there": 0.28, "energy over the perfect crystal, eV per atom": 0.217}, "LDA": {"the residual resistivity, in µΩ·cm": 79.9, "the same from each cell alone, µΩ·cm": [79.2, 71.6, 89.0], "the same from η of 0.2 to 0.6 eV, µΩ·cm": 82.7, "the same for the perfect crystal, which should give zero, µΩ·cm": 1.0, "states at the Fermi level, per eV and atom": 0.36, "the perfect crystal's states there": 0.28, "energy over the perfect crystal, eV per atom": 0.226}}, "the methods' range, as % of their mean": 10, "each element's rough share of the states at the Fermi level within the atoms' spheres, in r²SCAN, %": {"Al": 14, "Ni": 86}, "the relaxed cells, in PBEsol": {"density, g/cm³": 4.82, "the perfect crystal's density, g/cm³": 4.89, "swelling over the perfect crystal with as many sites, % by volume (unsure by 0.5 points or more)": 1.5, "the largest principal strain of any cell against the perfect crystal, at equal volumes, % (unsure by up to 2 points)": 0.5, "rms move of the atoms from their sites, Å": 0.63, "shortest and typical distance from an atom of the first element to the nearest of the second, Å": {"Ni–Ni": [2.34, 2.51], "Ni–Al": [2.25, 2.36], "Al–Al": [2.47, 2.62]}}, "the first cell": {"vectors, Å": [[-5.995, 10.443, 4.91], [12.107, 7.01, 0.043], [-2.028, 3.432, -14.661]], "atoms, Å": [["Al", 9.84, 10.69, -12.69], ["Al", 0.02, 4.78, -13.05], ["Al", -2.02, 5.69, -6.7], ["Al", 0.09, 4.52, -7.97], ["Al", -2.09, 5.8, -9.38], ["Al", -1.95, 3.5, -4.36], ["Al", -2.09, 5.53, -1.92], ["Al", 0.21, 4.78, -3.22], ["Al", 10.0, 10.4, 0.16], ["Al", -1.78, 7.82, -12.99], ["Al", -2.25, 5.86, 0.8], ["Al", -3.83, 6.88, -11.52], ["Al", -4.1, 9.44, -6.51], ["Al", -2.05, 8.37, -8.18], ["Al", -2.04, 8.18, -5.51], ["Al", 8.06, 13.85, -4.34], ["Al", -4.01, 9.33, -1.77], ["Al", -1.96, 8.07, -2.98], ["Al", 7.9, 13.96, -0.62], ["Al", -2.14, 8.22, 1.94], ["Al", -5.9, 10.71, -10.25], ["Al", -6.03, 13.0, -6.59], ["Al", -4.34, 11.53, -8.03], ["Al", 0.03, 2.21, -6.62], ["Al", -3.89, 11.57, -3.27], ["Al", -3.97, 11.61, -0.52], ["Al", 6.14, 17.28, 0.71], ["Al", -0.26, 2.51, -1.89], ["Al", -3.85, 11.56, 2.08], ["Al", -5.68, 10.58, 4.15], ["Al", 2.06, 3.76, -5.2], ["Al", 2.16, 5.82, -1.69], ["Al", 3.93, 4.54, -3.06], ["Al", 1.92, 3.35, -0.35], ["Al", -0.65, 9.7, -11.61], ["Al", 1.9, 8.09, -12.84], ["Al", 0.0, 7.12, -10.6], ["Al", 0.01, 9.43, -6.66], ["Al", 1.98, 8.2, -7.97], ["Al", 0.21, 6.79, -5.15], ["Al", 0.03, 9.28, -1.76], ["Al", 1.97, 8.06, -3.26], ["Al", 2.29, 8.25, -0.58], ["Al", 0.04, 6.9, -0.1], ["Al", -1.8, 12.42, -11.4], ["Al", 1.55, 10.71, -12.76], ["Al", 0.43, 9.46, 0.79], ["Al", -2.09, 12.5, -6.41], ["Al", 0.0, 11.63, -8.14], ["Al", -2.22, 12.85, -8.99], ["Al", -1.7, 12.85, -1.68], ["Al", -0.18, 11.43, -3.27], ["Al", -1.87, 10.38, 0.17], ["Al", -1.3, 12.66, 2.8], ["Al", 1.58, 11.2, 2.44], ["Al", -4.46, 13.95, -10.36], ["Al", 2.16, 5.66, -11.55], ["Al", -1.57, 15.1, -7.88], ["Al", 2.17, 5.73, -14.13], ["Al", -3.96, 13.84, -4.93], ["Al", -2.0, 15.16, -3.01], ["Al", 1.98, 5.93, -9.07], ["Al", 6.18, 3.84, -0.06], ["Al", 3.99, 9.51, -11.46], ["Al", 6.23, 7.78, -12.93], ["Al", 1.57, 17.56, -5.63], ["Al", 4.41, 7.06, -10.19], ["Al", 4.03, 9.31, -6.62], ["Al", 5.81, 8.0, -8.06], ["Al", 3.88, 6.9, -5.59], ["Al", 3.45, 10.44, -2.34], ["Al", 5.01, 8.03, -2.39], ["Al", 2.08, 12.85, -11.37], ["Al", 4.51, 9.38, 0.28], ["Al", 2.04, 10.39, -9.68], ["Al", 2.0, 12.81, -6.51], ["Al", 3.99, 11.56, -7.94], ["Al", 4.15, 11.5, -5.13], ["Al", 1.85, 10.34, -4.81], ["Al", 1.72, 12.64, -1.71], ["Al", 4.06, 13.34, -2.96], ["Al", 4.31, 12.14, -0.49], ["Al", 2.04, 13.81, 3.08], ["Al", 1.73, 15.33, -10.59], ["Al", 1.46, 14.99, -7.95], ["Al", 0.11, 13.97, -4.78], ["Al", 0.26, 15.88, -1.73], ["Al", 2.89, 14.82, -0.73], ["Al", 0.12, 13.78, 0.48], ["Al", 5.88, 6.06, -4.04], ["Al", 8.13, 7.01, -4.91], ["Al", 7.98, 9.43, -1.97], ["Al", 9.95, 8.04, -3.19], ["Al", 9.61, 7.87, -0.53], ["Al", 5.86, 10.49, -13.32], ["Al", 5.89, 12.56, -11.43], ["Al", 7.27, 9.77, 0.62], ["Al", 6.01, 10.43, -9.57], ["Al", 5.94, 12.94, -6.6], ["Al", 8.01, 11.5, -8.06], ["Al", 7.9, 11.48, -5.41], ["Al", 6.05, 10.25, -3.78], ["Al", 6.11, 11.3, 2.65], ["Al", 6.28, 15.12, -10.4], ["Al", 4.02, 13.9, -9.22], ["Al", 4.03, 15.88, -6.86], ["Al", 6.44, 15.04, -7.89], ["Al", 3.93, 16.44, -9.63], ["Al", 4.7, 16.79, -1.7], ["Al", 6.22, 14.96, -2.97], ["Al", 4.04, 15.87, -4.23], ["Al", 4.33, 13.88, 1.49], ["Al", 4.04, 16.01, 3.1], ["Al", 6.81, 14.69, 1.92], ["Al", 7.89, 9.61, -11.44], ["Al", 3.93, 18.49, -8.01], ["Al", 4.33, 18.35, -5.33], ["Al", 2.18, 17.26, -3.03], ["Al", 7.79, 9.16, -6.61], ["Al", 10.05, 9.12, -7.94], ["Ni", -1.8, 5.74, -11.7], ["Ni", -0.07, 2.2, 0.46], ["Ni", 0.12, 4.74, -10.36], ["Ni", 10.05, 10.36, -10.16], ["Ni", -0.13, 4.51, -5.61], ["Ni", -1.9, 5.9, -4.32], ["Ni", -0.08, 4.63, -0.74], ["Ni", -3.96, 9.42, -11.51], ["Ni", -2.09, 8.13, -10.51], ["Ni", -4.08, 9.36, -9.08], ["Ni", -3.98, 9.18, -4.12], ["Ni", -1.98, 8.0, -0.6], ["Ni", -4.01, 9.32, 3.07], ["Ni", -3.9, 9.26, 0.56], ["Ni", -3.85, 11.71, -10.37], ["Ni", -6.22, 12.83, -8.98], ["Ni", -4.25, 11.58, -5.61], ["Ni", 5.91, 17.32, -3.76], ["Ni", -5.97, 12.78, -4.16], ["Ni", 0.15, 2.26, -4.19], ["Ni", 2.19, 5.86, -4.15], ["Ni", 3.97, 4.43, -0.63], ["Ni", 2.03, 5.79, 0.7], ["Ni", 2.19, 8.0, -10.41], ["Ni", 0.04, 9.21, -9.16], ["Ni", 1.96, 8.19, -5.65], ["Ni", -0.11, 9.12, -4.22], ["Ni", 0.25, 11.53, -10.56], ["Ni", -1.95, 10.5, -9.7], ["Ni", 0.01, 11.65, -5.63], ["Ni", -2.09, 10.48, -4.9], ["Ni", -1.95, 12.85, -4.06], ["Ni", 0.03, 11.48, -0.61], ["Ni", -2.14, 12.75, 0.63], ["Ni", -2.1, 14.92, -10.29], ["Ni", -1.99, 15.09, -5.44], ["Ni", 2.01, 5.78, -6.72], ["Ni", 4.29, 4.61, -5.46], ["Ni", 5.83, 5.95, 0.88], ["Ni", 4.01, 9.26, -9.05], ["Ni", 5.98, 8.07, -5.45], ["Ni", 3.94, 9.15, -4.26], ["Ni", 6.47, 7.89, -0.54], ["Ni", 4.13, 6.89, -0.43], ["Ni", 3.84, 11.72, -12.71], ["Ni", 4.02, 11.68, -10.26], ["Ni", 2.0, 12.75, -8.93], ["Ni", 2.06, 12.57, -4.13], ["Ni", 2.36, 10.59, -0.12], ["Ni", 3.94, 11.37, 1.78], ["Ni", 2.25, 12.89, 0.73], ["Ni", -0.03, 13.78, -9.81], ["Ni", -0.02, 16.24, -6.6], ["Ni", -0.09, 16.24, -9.34], ["Ni", 2.05, 15.19, -5.57], ["Ni", 2.1, 14.85, -3.02], ["Ni", 0.12, 16.24, -4.1], ["Ni", 5.87, 5.69, -1.75], ["Ni", 1.92, 15.4, 1.44], ["Ni", 7.97, 5.5, -0.54], ["Ni", 8.15, 9.32, -4.32], ["Ni", 7.78, 11.94, -12.89], ["Ni", 8.01, 11.73, -10.39], ["Ni", 6.1, 12.83, -8.97], ["Ni", 6.17, 12.8, -1.85], ["Ni", 8.03, 11.64, -3.07], ["Ni", 6.04, 12.69, -4.29], ["Ni", 8.14, 11.61, -0.63], ["Ni", 5.92, 10.44, -1.35], ["Ni", 8.41, 11.32, 1.94], ["Ni", 6.32, 12.62, 0.71], ["Ni", 6.11, 15.17, -5.5], ["Ni", 4.0, 13.81, -5.34], ["Ni", 5.82, 15.01, -0.48], ["Ni", 4.08, 16.3, 0.7], ["Ni", 4.03, 18.68, -10.41], ["Ni", 1.87, 17.62, -9.94], ["Ni", 8.07, 9.4, -13.83], ["Ni", 8.0, 9.07, -9.06], ["Ni", 10.09, 8.36, -5.61]]}, "notes_on_the_results": {"doubts": ["In the relaxation up to 18% of a cell's atoms on sites moved by over 0.6 Å, so the lattice has partly rebuilt itself, and the name says only how it began.", "A relaxation stopped early, with forces of up to 0.09 eV/Å and pressures of up to 0.3 GPa."]}, "run_times": ["relaxations with the learned potential PET-MAD, and not DFT, 4 runs (200 atoms): 23 to 1,806 s each on 4 vCPUs (AMD EPYC, Intel Xeon).", "PBEsol test for moments, in VASP, 4 runs (200 atoms): 869 to 2,763 s each on 32 vCPUs (AMD EPYC, Intel Xeon).", "PBEsol relaxation, in VASP, 10 runs (200 atoms): 1,099 to 5,008 s each on 32 vCPUs (AMD EPYC, Intel Xeon).", "r²SCAN single point with optical matrix elements, in VASP, 6 runs (200 atoms): 2,421 to 4,572 s each on 32 vCPUs (AMD EPYC, Intel Xeon).", "PBEsol single point with optical matrix elements, in VASP, 6 runs (200 atoms): 1,351 to 2,017 s each on 32 vCPUs (AMD EPYC, Intel Xeon).", "LDA single point with optical matrix elements, in VASP, 6 runs (200 atoms): 1,010 to 3,211 s each on 32 vCPUs (AMD EPYC, Intel Xeon)."]}